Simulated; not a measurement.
{"formula": "Zr4NbAu3", "space_group": "P4/mmm", "property": "orbital make-up of the electronic states", "method": {"name": "r²SCAN, with Löwdin's projections of the states", "program": "our DFT code", "known_error": "In our tests on 61 crystals, our DFT code and VASP agreed within 0.05 eV on a centre and 1 point on a share nine times in ten, but another choice of orbitals often changes a share by 10 to 60% of itself, and typically moves a centre by 0.1 eV, or by 0.3 for an early metal's d and 0.7 for a metal's p."}, "notes": ["Our DFT code projects the states on free atoms' orbitals, made orthogonal by Löwdin's method, and our own script averages over energy, so counts and shares are approximate.", "A shell's centre is the mean energy of the middle 80% of its filled states, over all its element's atoms, and its marks are the means around their 10% and 90% points. Its count includes its share of the bonds, so a formally empty shell has one too.", "Energies are from the Fermi level, and states are counted down to −12 eV, or −17 for Zr 4d and Nb 4d. A shell may have gaps between its marks, so its centre is a mean and needn't be a level. Weight in a distant band can pull a mark far out, and the centre too.", "Densities of states are of both spins, and are converged to about 5%, except beside narrow peaks and in dips. Those at the Fermi level are averaged over about 0.1 eV, so beside a steep edge they take in its tail.", "The rest of the states lies in shells that aren't named, such as most elements' outer s, or in no orbital, as between the atoms. Most metals' empty p shells aren't projected on, so their neighbours' counts and shares take in part of that weight.", "These states are calculated without spin–orbit coupling, which would split Au 5d.", "The remaining notes are on the crystal's structure and ground state.", "r²SCAN can give a metal moments that are too large, or that the real one lacks, and can choose the wrong order."], "caution": "The crystal's structure or ground state is in some doubt; see the notes after the results.", "structure": {"cell": {"a": 3.364, "c": 14.156}, "sites": [["Zr", "2g", 0, 0, 0.1209], ["Zr", "2g", 0, 0, 0.3735], ["Nb", "1c", 0.5, 0.5, 0], ["Au", "1d", 0.5, 0.5, 0.5], ["Au", "2h", 0.5, 0.5, 0.2433]], "relaxed_in": "r²SCAN", "starting_structure": "a calculated one from the Alexandria database"}, "values": {"filled_shells": {"Zr 4d": {"electrons_per_atom": 3.1, "centre_eV": -1.98, "lower_mark_eV": -5.6, "upper_mark_eV": -0.3}, "Nb 4d": {"electrons_per_atom": 4.4, "centre_eV": -1.36, "lower_mark_eV": -2.9, "upper_mark_eV": -0.3}, "Au 5d": {"electrons_per_atom": 9.5, "centre_eV": -5.23, "lower_mark_eV": -6.0, "upper_mark_eV": -3.9}}, "states_at_the_fermi_level_per_eV_per_atom": 0.95, "mean_states_per_eV_per_atom_in_ranges_from_the_fermi_level": {"−1.5 to 0 eV": 0.93, "−0.3 to 0 eV": 1.02, "0 to 0.3 eV": 0.84, "0 to 1.5 eV": 0.83}, "shares_at_the_fermi_level_percent": {"Zr 4d": 62, "Nb 4d": 15, "Au 5d": 6, "the rest": 18}, "states_at_the_fermi_level_per_eV_per_atom_of_its_element": {"Zr 4d": 1.17, "Nb 4d": 1.12, "Au 5d": 0.14}}, "ground_state": {"method": "r²SCAN", "program": "our DFT code", "energy_above_hull_meV_per_atom": 77, "magnetic_order": "antiferromagnetic", "kind_of_order_is_decided_in_this_method": false}, "notes_on_the_results": {"notes": ["Within 1.5 eV of the Fermi level the density of states, per eV and atom and averaged over about 0.1 eV, is highest (1.23) at +0.45 eV. It stays above half of that from −1.93 to +1.23 eV, which reaches beyond those 1.5 eV. Within 1.5 eV of the Fermi level it is lowest (0.60) at +1.25 eV.", "The remaining notes are on the crystal's structure and ground state.", "The magnetic order is undecided, since the lowest states are too close to rank with confidence."]}, "run_times": {"this_property": ["Our DFT code, r²SCAN single point with density of states (8 atoms, 363 k-points, 2,000-point k-mesh for the density of states, spin-polarised): 64 s on 16 vCPUs (AMD EPYC)."]}}